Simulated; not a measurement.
{"formula": "Li2Tl2USe4", "space_group": "C2/m", "property": "magnetic ordering temperature, exchange couplings and magnons", "method": {"name": "r²SCAN+rVV10 fit to collinear orders' energies, with a classical Monte Carlo", "program": "The DFT code and UppASD 6.0.2", "known_error": "Our tests had too few crystals with such spins to give its error."}, "notes": ["These values belong to the calculated collinear order, which may well not be the real one, and another order would have others.", "The couplings are from the energies of collinear orders, with the relaxed crystal held. 14 runs were made, in cells of up to 36 atoms. The k-meshes have 24 to 48 points.", "The Curie–Weiss temperature is much rougher than an ordering temperature, and can have the wrong sign where couplings compete.", "With the same couplings, quantum spins S would have mean-field and Curie–Weiss temperatures (S + 1)/S times as large as these classical ones.", "The remaining notes are on the crystal's structure and ground state.", "A partly filled 5f shell has several states in r²SCAN, and a calculation can end in one that is up to 0.1 eV per atom above the lowest, with another gap and another ranking of the magnetic orders.", "The ground state's moments on uranium are the spins alone, without the orbital moments that spin–orbit coupling brings. The real moments on uranium, and their order, may be quite different, or they may vanish.", "r²SCAN puts the filled 5f levels of uranium too high and the empty ones too low, so the real gap may be much wider than r²SCAN's.", "r²SCAN+rVV10 can choose the wrong magnetic order, or give one to a crystal that really has none."], "caution": "Some of these results are doubtful; see the notes after them.", "values": {"curie_temperature_K": null}, "structure": {"cell": {"a": 14.113, "b": 4.283, "c": 9.568, "beta": 126.77}, "sites": [["Li", "4i", 0.3064, 0, 0.6319], ["Tl", "4i", 0.3856, 0, 0.2835], ["U", "2a", 0, 0, 0], ["Se", "4i", 0.0892, 0, 0.3537], ["Se", "4i", 0.3408, 0, 0.9268]], "relaxed_in": "r²SCAN+rVV10", "starting_structure": "a calculated one, made by putting other elements into a structure from the Materials Project or the Crystallography Open Database and relaxing it with the learned potential PET-OMat"}, "ground_state": {"method": "r²SCAN+rVV10", "program": "dft", "energy_above_hull_meV_per_atom": 0, "magnetic_order": "ferromagnetic", "kind_of_order_is_decided_in_this_method": false}, "notes_on_the_results": {"notes": ["Because of the f moments of U, none of the figures below is given as a value.", "They are fitted to E = −Σ J e·e over pairs of unit vectors, so a positive J favours parallel spins. There are 4 couplings, out to 8.6 Å, which take in those of longer bonds. Of the couplings, 2 are too small to tell from none, and taken as none. The fit misses the energies by 0.27 meV per spin, where those energies span 12 meV per spin. So large a misfit could hide weak couplings that matter, so the results are rough. The spins are U 2.0 μB, by the orders' net moments. Spin–orbit coupling is left out, and the functional describes the f moments of U badly, so what follows may be far from the truth.", "The chief couplings in meV, each with the first atom's number of such neighbours: U–U +5.81 (2 at 4.28 Å), +0.13 (4 at 7.37 Å).", "All of one atom's couplings add up to: U +12.1 meV.", "In the model this order is stable against every small turn, so no spiral, canting or other order lies lower.", "In a classical Monte Carlo (UppASD) it orders at 9.1 K, against 47 K in mean field. In one direction its order has next to no stiffness, since its layers or chains are hardly coupled or since couplings cancel, and a lone layer or chain of such spins never quite orders. So the Monte Carlo's figure is only an estimate: the temperature at which the order spreads across the finite sample that was simulated, or across one of its layers. Whether and where the real crystal orders would depend on its anisotropy and on quantum fluctuations, which are left out. The Curie–Weiss temperature is +47 K for these classical spins.", "Magnons, by UppASD's linear spin-wave theory without anisotropy: their band is 24 meV wide, and some spins twist almost freely, at least in one direction, so no stiffness is given for the long waves.", "The remaining notes are on the crystal's structure and ground state.", "The magnetic order is undecided, since the lowest states are too close to rank with confidence.", "The gap depends on the order: in r²SCAN+rVV10 and on the same k-points, another state, with opposed spins and no net moment, has a gap that is 0.07 eV wider."]}, "run_times": {"this_property": ["r²SCAN+rVV10 single point, 14 runs (spin-polarised): from 16 s (18 atoms, 48 k-points) to 2.5 min (36 atoms, 3×3×3 k-mesh) on 16 vCPUs, summing to 13 min.", "UppASD, classical Heisenberg Monte Carlo temperature scan with the model's ground state and spin waves (1 spin and 3 couplings per cell, supercells of some thousands of spins): 17 s on 16 vCPUs (AMD EPYC).", "Together these used 3.6 vCPU-hours."]}}